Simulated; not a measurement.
{"formula": "Ag3PtCl2F6", "space_group": "C2/m", "property": "plasma frequency and Fermi velocity", "method": {"name": "r²SCAN", "program": "The DFT code and BoltzTraP2 26.3.1", "known_error": "In our tests on 28 metals, its plasma frequencies missed the measured ones by 13% in the median and were mostly too high, most of all in the magnets Fe and FeSn, at 1.7 and 2.6 times the measured."}, "notes": ["BoltzTraP2 interpolated the bands from 288 irreducible k-points. The sums over the Fermi surface are at 300 K, without spin–orbit coupling. The plasma frequency is Drude's, unscreened. All electrons are taken to have one mean free path λ, which isn't calculated. Correlations that make electrons heavier are left out.", "These are the figures of the magnetic order that is given, and can change much with that order.", "The remaining notes are on the crystal's structure and ground state.", "Without a U, r²SCAN can turn an insulating oxide or halide with moments into a metal.", "r²SCAN can give a metal moments that are too large, or that the real one lacks, and can choose the wrong order."], "caution": "The crystal's structure or ground state is in some doubt; see the notes after the results.", "values": {"plasma_frequency_eV": 1.62, "rms_fermi_velocity_1e5_m_per_s": 1.87, "resistivity_times_mean_free_path_1e-16_ohm_m2": 37.7, "lowest_plasma_frequency_eV": 1.05, "highest_plasma_frequency_eV": 2.03, "resistivity_times_mean_free_path_along_best_axis_1e-16_ohm_m2": 27.0, "resistivity_times_mean_free_path_along_worst_axis_1e-16_ohm_m2": 81.1, "spin_polarisation_of_current_percent": -27}, "structure": {"cell": {"a": 12.825, "b": 6.668, "c": 4.648, "beta": 88.08}, "sites": [["Ag", "2a", 0, 0, 0], ["Ag", "4f", 0.25, 0.25, 0.5], ["Pt", "2d", 0, 0.5, 0.5], ["Cl", "4i", 0.1822, 0, 0.1617], ["F", "4i", 0.3714, 0, 0.7304], ["F", "8j", 0.0667, 0.2885, 0.7168]], "relaxed_in": "r²SCAN", "starting_structure": "a calculated one from the Alexandria database"}, "ground_state": {"method": "r²SCAN", "program": "dft", "energy_above_hull_meV_per_atom": 0, "magnetic_order": "ferromagnetic", "kind_of_order_is_decided_in_this_method": false}, "notes_on_the_results": {"notes": ["The plasma frequency is 2.03 eV at 9° from [101], 1.61 along b and 1.05 at 29° from the normal to the ab plane, with a root mean square of 1.62.", "The resistivity times λ is 27.0 × 10⁻¹⁶ Ω m² at 9° from [101], 33.1 along b and 81.1 at 29° from the normal to the ab plane, with a harmonic mean of 37.7.", "The mean plasma frequency is 0.98 eV for the majority spin and 1.29 eV for the minority spin, which add in squares. In these sums the two spins have 0.11 and 0.36 states per eV and atom, with root-mean-square velocities of 2.34 and 1.71 × 10⁵ m/s. With one relaxation time, the current's spin polarisation is 27%, in favour of the minority spin.", "The remaining notes are on the crystal's structure and ground state.", "The magnetic order is undecided, since the lowest states are too close to rank with confidence.", "The ground state's Fermi level lies about 0.6 eV below a gap of about 1.8 eV, with 1 hole between them for every 12 atoms.", "The moments vanish in a run with spin–orbit coupling, so the magnetic order that is given may exist only without it."]}, "run_times": {"this_property": ["r²SCAN single point with band energies, 3 runs (12 atoms, 448 k-points, spin-polarised): from 62 s (bands at 114 k-points) to 68 s (bands at 288 k-points) on 16 vCPUs (Intel Xeon), summing to 3.2 min.", "BoltzTraP2, band interpolation and Boltzmann transport, 2 runs (12 atoms, 6 bands): 3 s (114 irreducible k-points) and 4 s (288 irreducible k-points) on 4 vCPUs (AMD EPYC).", "Together these used 52 vCPU-minutes."]}}